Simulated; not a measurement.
{"formula": "LiTaF6", "space_group": "R-3", "property": "electric field gradients and quadrupole couplings", "method": {"name": "r²SCAN", "program": "dft", "known_error": "In our tests on 74 crystals, 83 quadrupole couplings of various elements lay typically 10% from the measured ones, and within 25% four times in five, though small ones can be far off."}, "notes": ["The gradients are for atoms at rest. Vzz is the tensor's principal value of largest size. A coupling is the size of eQVzz/h, for the isotope's tabulated quadrupole moment Q (Stone, IAEA, INDC(NDS)-0833, 2021).", "Spin–orbit coupling is left out, which can move the gradients at and beside Ta. In our tests it moved some heavy elements' by next to nothing, and Bi's in Bi₂Se₃ by over half.", "The remaining notes are on the crystal's structure and ground state.", "The gap of a halide in r²SCAN is typically 25 to 35% too narrow, by our tests.", "With spin–orbit coupling a gap in r²SCAN is usually too narrow, so it needn't be nearer the real one than the gap without."], "values": {"sites": {"Li": {"Vzz_1e21_V_per_m2": -0.006, "asymmetry": 0.0, "Vzz_axis": "along c", "isotope": "7Li", "quadrupole_coupling_size_MHz": 0.0059, "highest_NQR_line_MHz": 0.0029}, "Ta": {"Vzz_1e21_V_per_m2": -0.7, "asymmetry": 0.0, "isotope": "181Ta", "quadrupole_coupling_size_MHz": 53.8, "highest_NQR_line_MHz": 11.5}, "F": {"Vzz_1e21_V_per_m2": 4.98, "asymmetry": 0.09}}}, "structure": {"cell": {"a": 5.205, "c": 13.618}, "sites": [["Li", "3a", 0, 0, 0], ["Ta", "3b", 0, 0, 0.5], ["F", "18f", 0.0088, 0.4023, 0.2475]], "relaxed_in": "r²SCAN", "starting_structure": "a calculated one from the Materials Project"}, "ground_state": {"method": "r²SCAN", "program": "dft", "energy_above_hull_meV_per_atom": 0, "magnetic_order": "none"}, "run_times": {"this_property": ["r²SCAN single point with electric field gradients (8 atoms, 7×7×7 k-mesh): 4 s on 4 vCPUs (AMD EPYC)."]}}